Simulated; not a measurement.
{"formula": "Sb2S3", "space_group": "R-3m", "property": "relaxed structure and formation energy", "method": {"name": "r²SCAN+rVV10", "program": "our DFT code", "known_error": "On layered crystals in our tests, it missed measured formation enthalpies by 0.08 eV per atom and volumes by 1.9% on average. Its competing phases and elements may have used any of our builds. Put on one zero, their energies agreed within 0.13 meV per atom in nine of ten, but about one magnetic run in fifty ended in another state."}, "notes": ["The values with spin–orbit coupling rest on a further run, with no atom moved. All the others leave it out. In our tests on six compounds, our DFT code and VASP differed by 0.01 eV per atom on average in the coupling's effect on the formation energy.", "The hull is built from a list of measured and predicted phases of these elements, in the same method. Most of those were relaxed by a learned potential and then loosely by DFT, which in a few left the potential's cell as it was.", "A label such as S1 counts that element's sites, in the structure's order.", "The formation energy is relative to rhombohedral Sb and orthorhombic S₈.", "Without spin–orbit coupling, a narrow gap in r²SCAN+rVV10 of a compound of Sb, Te, Hg or Tl can be too wide as well as too narrow."], "caution": "Some of these results are doubtful; see the notes after them.", "structure": {"cell": {"a": 3.891, "c": 27.869}, "sites": [["Sb", "6c", 0, 0, 0.3983], ["S", "3a", 0, 0, 0], ["S", "6c", 0, 0, 0.2172]], "relaxed_in": "r²SCAN+rVV10", "before_relaxation": {"source": "a calculated one from the Alexandria database", "space_group": "R-3m", "cell": {"a": 3.925, "c": 30.623}, "sites": [["Sb", "6c", 0, 0, 0.3928], ["S", "3a", 0, 0, 0], ["S", "6c", 0, 0, 0.227]]}}, "values": {"formation_energy_eV_per_atom": -0.244, "energy_above_hull_meV_per_atom": 76, "cohesive_energy_eV_per_atom": 3.21, "band_gap_eV": 0.54, "gap_is_direct": true, "least_direct_gap_eV": 0.54, "density_g_per_cm3": 4.63, "volume_Å3_per_atom": 24.36, "magnetic_order": "none", "formation_energy_with_spin_orbit_eV_per_atom": -0.232, "band_gap_with_spin_orbit_eV": 0.45, "least_direct_gap_with_spin_orbit_eV": 0.45, "dimensions_of_bonding": 2, "is_polar": false, "nearest_neighbours_Å": {"Sb–S": 2.66}, "neighbours": {"Sb": "6 S (3 at 2.66 and 3 at 2.88 Å) [SbS₆ octahedron, angles 85 to 94°]", "S1": "6 Sb at 2.88 Å", "S2": "3 Sb at 2.66 Å"}, "shortest_distances_of_other_pairs_Å": {"Sb–Sb": 3.89}, "lowest_mixture_of_other_formulas": [{"formula": "Sb4S5", "space_group": "P2_1/m", "share_of_atoms": 0.6, "formation_energy_eV_per_atom": -0.246, "structure_is_by_analogy": true}, {"formula": "SbS2", "space_group": "C2/m", "share_of_atoms": 0.4, "formation_energy_eV_per_atom": -0.259, "structure_is_by_analogy": true}], "energy_above_that_mixture_meV_per_atom": 8}, "measured": ["Measured on Sb2S3 (orthorhombic, Pnma): band gap 1.72 eV (298 K, direct).", "Measured on Sb2S3 (Pnma): band gap 1.7 eV (0 K).", "Measured on Sb2S3 (orthorhombic stibnite, Pnma): band gap 1.7 eV (single crystal, optical absorption).", "Measured on Sb2S3 (Pnma): cohesive energy 3.12 eV per atom (heats of formation).", "Measured on Sb2S3 (stibnite, Pnma): density 4.56 g/cm³.", "Measured on Sb2S3 (orthorhombic, Pnma): density 4.6 g/cm³.", "Measured on Sb2S3 (stibnite, Pnma): density 4.63 g/cm³ (calculated from X-ray cell).", "Measured on Sb2S3 (amorphous): formation enthalpy -35.2 kcal/mol (298 K, orange form).", "Measured on Sb2S3 (stibnite, Pnma): formation enthalpy -151.4 kJ/mol, or -0.3138 eV/atom (298.15 K).", "Measured on Sb2S3 (antimonite, Pnma): formation enthalpy -34.656 kcal/mol (298 K).", "Measured on Sb2S3 (Pnma): smallest direct gap 1.72 eV (single crystal, direct, optical absorption).", "Measured on Sb2S3 (Pnma): smallest direct gap 1.72 eV (single crystal, optical absorption).", "Measured on Sb2S3 (Pnma): volume 24.41 Å³/atom (diffraction).", "Measured on Sb2S3 (Pnma): volume 24.16 Å³/atom (diffraction).", "Measured on Sb2S3 (Pnma): volume 24.37 Å³/atom (diffraction)."], "notes_on_the_results": {"notes": ["DFT reaches this structure both by itself and after a learned potential has taken the relaxation's first steps. No distortion of lower symmetry was looked for, except any that an order of spins or orbitals brings, so the crystal may be unstable against one.", "With a gap as narrow as this crystal's, r²SCAN+rVV10 can put the wrong valley lowest, as it does in Ge.", "Through its 6 S, Sb shares edges with 9 Sb, and corners with 3 Sb (Sb–S–Sb 180°).", "The strongest bonds, judged by their lengths, form layers, and the shortest contact between those is S–S at 3.60 Å.", "The crystal lies 76 meV per atom above another structure of this formula, one from the Materials Project in space group Pnma, whose strongest bonds, judged by their lengths, form chains. That structure has a formation energy of −0.319 eV per atom and 24.6 Å³ per atom, and is listed with 20 atoms in its primitive cell. On its own mesh of k-points, that structure's gap is 1.5 eV in r²SCAN+rVV10.", "No moments survive from a start with parallel spins.", "The band gap is direct, at Γ."]}, "run_times": {"relaxation_and_ground_state": ["The learned potential PET-MAD, first guess at the structure, which DFT may not use (5 atoms): 11 s on 4 vCPUs (Intel Xeon).", "Our DFT code, r²SCAN+rVV10 single point, 3 runs (5 atoms, 100 k-points): from 6 s to 8 s (both of those: spin-polarised) on 4 vCPUs (AMD EPYC), summing to 20 s.", "Our DFT code, r²SCAN+rVV10 relaxation, 3 runs (5 atoms): from 8 s (100 k-points, 3 steps) to 12 s (200 k-points, 7 steps) on 4 vCPUs (AMD EPYC), summing to 29 s.", "Our DFT code, r²SCAN+rVV10 relaxation (5 atoms, 432 k-points, 6 steps): 6 s on 16 vCPUs (AMD EPYC).", "Our DFT code, r²SCAN+rVV10 single point with band energies, 2 runs (5 atoms, 242 k-points): 7 s (bands at 7 k-points) and 11 s (bands at 104 k-points) on 4 vCPUs (AMD EPYC).", "Our DFT code, r²SCAN+rVV10+SOC single point with band energies (5 atoms, 100 k-points, bands at 8 k-points): 9 s on 4 vCPUs (AMD EPYC).", "Together these used 7.4 vCPU-minutes."]}}